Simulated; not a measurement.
{"formula": "FeCr2O4", "space_group": "I4_1/amd", "property": "a first look at the mean thermal expansion and, from orthorhombic up, each axis's", "method": {"name": "quasi-harmonic phonons in a learned potential, starting from the crystal as relaxed in r²SCAN+U (U = 2.5 eV on Fe and 1 eV on Cr)", "program": "the learned potential PET-OMat", "settings": {"potential": "PET-OMat"}, "run_in": "PET-OMat", "by_quantity": ["bulk modulus: PET-OMat, Reuss's bound at 300 K, on a structure that the potential relaxed and DFT didn't", "Grüneisen parameter: PET-OMat, quasi-harmonic to first order, on a structure that the potential relaxed and DFT didn't, at 300 K", "heat capacity: PET-OMat, quasi-harmonic to first order, at constant pressure, on a structure that the potential relaxed and DFT didn't, at 300 K", "linear thermal expansion: PET-OMat, quasi-harmonic to first order, on a structure that the potential relaxed and DFT didn't, at 300 K; a mean over directions", "mean linear thermal expansion: PET-OMat, quasi-harmonic to first order, on a structure that the potential relaxed and DFT didn't; a mean over directions"], "in_general": "The potential, not DFT, relaxes the crystal, whose phonons are calculated with it pulled and pushed. Grüneisen's relation gives the expansion, at the volume of 0 K. A potential's phonons can change erratically with strain. Which axis expands most is often wrong. The potential gives the forces and stresses. Our own scripts relax the crystal and take its compliance and force constants by finite differences, phonopy interpolates those, and the scripts sum over the modes.", "caveats": ["This first-order formula was chosen here over the full quasi-harmonic one because it matched measured expansions better, and this crystal may have been among those compared."]}, "values": {"mean_linear_thermal_expansion_at_300_K_by_a_learned_potential_in_10⁻⁶/K": 8.1, "mean_linear_thermal_expansion_from_300_to_1000_K_by_a_learned_potential_in_10⁻⁶/K": 10.1, "mean_Grüneisen_parameter_at_300_K_by_a_learned_potential": 1.38, "thermal_pressure_coefficient_at_300_K_by_a_learned_potential_in_MPa/K": 3.8, "Reuss_bulk_modulus_at_300_K_by_a_learned_potential_in_GPa": "154.1 (and 163.0 at 0 K without vibrations)", "heat_capacity_at_constant_pressure_at_300_K_by_a_learned_potential_in_J/(K·mol_of_atoms)": 18.9, "thermal_expansion_along_a_at_300_K_by_a_learned_potential_in_10⁻⁶/K": 8.1, "thermal_expansion_along_b_at_300_K_by_a_learned_potential_in_10⁻⁶/K": 8.1, "thermal_expansion_along_c_at_300_K_by_a_learned_potential_in_10⁻⁶/K": 8.1}, "structure": {"origin_choice": 2, "cell": {"a": 5.895, "c": 8.522}, "sites": [["Fe", "4a", 0, 0.75, 0.125], ["Cr", "8d", 0, 0, 0.5], ["O", "16h", 0, 0.0228, 0.2658]], "relaxed_in": "r²SCAN+U (U = 2.5 eV on Fe and 1 eV on Cr)", "starting_structure": "a measured one from the Crystallography Open Database"}, "notes_on_the_results": {"notes": ["Thermal expansion, quasi-harmonic to first order, in the learned potential PET-OMat, which learned PBE. The potential itself relaxed the crystal, to 11.14 Å³ per atom and space group Fd-3m, and every value here is for that structure, which DFT didn't relax. The phonons are on a dense mesh, with the crystal pulled and pushed a little. It leaves out electrons, spins, defects, melting and other changes of phase, and any anharmonicity beyond the modes' shift with strain. PET-OMat learned the oxides and fluorides of Cr and Fe with a Hubbard U. PET-OMat takes no spins as input, and learned mostly from parallel ones.", "Structure as PET-OMat, and not DFT, relaxed it: {\"group\": \"Fd-3m\", \"origin\": 2, \"cell\": {\"a\": 8.546}, \"sites\": [[\"Fe\", \"8a\", 0.125, 0.125, 0.125], [\"Cr\", \"16d\", 0.5, 0.5, 0.5], [\"O\", \"32e\", 0.2628, 0.2628, 0.2628]]} Neighbours: Fe has 4 O at 2.04 Å [FeO₄ tetrahedron]. Cr has 6 O at 2.03 Å [CrO₆ octahedron, angles 84 to 96°]. O has 3 Cr at 2.03 Å and 1 Fe at 2.04 Å. The shortest Cr–Cr distance is 3.02 Å, Fe–Cr 3.54 Å and Fe–Fe 3.70 Å.", "At 300 K the mean linear coefficient is 8.1 × 10⁻⁶/K. The mean coefficient is 2.0 at 100 K, 5.9 at 200 K, 9.2 at 400 K, 9.9 at 500 K, 10.4 at 700 K, 10.8 at 1000 K and 10.9 at 1300 K, and averages 10.1 from 300 to 1000 K. The modes and the stiffness are kept as at 0 K, so a real crystal's coefficient usually rises further when hot.", "At 300 K the coefficient is the mean Grüneisen parameter, 1.38, times the heat capacity, 2.76 J/(K cm³), over three times the bulk modulus, 156.5 GPa by Reuss's bound, all at the volume that zero-point motion gives at 0 K. The first two multiply to the thermal pressure coefficient, by which the pressure rises at fixed volume: 3.80 MPa/K.", "The lowest third of the modes, at 196 cm⁻¹ on average and with 42% of their kinetic energy on Cr, have a Grüneisen parameter of 1.12, and add 2.7 × 10⁻⁶/K to the mean coefficient. For the middle third (405 cm⁻¹, 68% on O) those are 1.49 and 2.9, and for the highest (539 cm⁻¹, 86% on O) 1.64 and 2.5.", "Zero-point motion changes the static crystal's volume by +0.96%, and warming to 300 K by a further +0.35%. That takes the bulk modulus from the static crystal's 163.0 GPa to 154.1. The heat capacity at 300 K is 18.7 J/(K·mol of atoms) at constant volume, and 18.9 at constant pressure."]}, "run_times": {"this_calculation": ["The learned potential PET-OMat, relaxation (14 atoms): 12 s on 4 vCPUs (AMD EPYC).", "The learned potential PET-OMat, relaxation, and quasi-harmonic phonons in supercells (14-atom unit cell): 80 s on 4 vCPUs (AMD EPYC).", "Together these used 6.1 vCPU-minutes."]}}